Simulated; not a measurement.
{"formula": "Mg2VO4", "space_group": "I4_1/amd", "property": "phonon spectrum", "method": {"name": "harmonic phonons by finite displacements in r²SCAN+U", "program": "The DFT code for the forces and phonopy 4.13 for the interpolation, with our own scripts for the force constants and sums", "known_error": "In our tests of r²SCAN on magnetic insulators, mostly with a U, the highest optical frequency at Γ, without any longitudinal shift, was typically 1% from the measured one and at worst 35% (17 crystals), and the entropy, which lacks the spins' part, up to 22% too low (4)."}, "notes": ["The force constants are from frozen waves at 4 distinct wavevectors, on a superlattice that is at least 11 Å across.", "The LO–TO splitting is from Born charges and ε∞ found by perturbation theory with PBEsol+U, on the crystal as relaxed in PBEsol+U, with a U of 2.4 eV on V, so the longitudinal modes and the highest frequency are less sure than the rest.", "The optical frequencies at Γ are without the shift of the longitudinal modes.", "The sums over the modes are given whether or not the crystal survives to each temperature, and leave out anharmonicity, thermal expansion and the spins' part.", "An instability between the calculated wavevectors could be missed, as could a weak one to a uniform strain.", "The Debye temperature is that of a Debye spectrum with the same mean frequency, and can lie far from the usual one, which rests on the sound waves.", "The dispersion's lines are in the reciprocal axes of the conventional cell, and run from Γ up to the wave that doubles the primitive cell. A point with * is interpolated, which is least sure for the lowest branches, and can make a real mode imaginary. At ζ = 0 the longitudinal modes have their shift for that direction.", "Wavevectors q are in the reciprocal axes of the conventional cell.", "The remaining notes are on the crystal's structure and ground state.", "A real form can lie above another if it is made at high pressure or temperature. DFT can also misrank two forms, as r²SCAN puts rutile above anatase, and hcp Co above bcc.", "r²SCAN+U can choose the wrong magnetic order, or give one to a crystal that really has none.", "A U can give moments to a compound with one d electron that really has none, as it does the metal SrVO₃, and VO₂, whose ions really pair."], "caution": "The crystal's structure or ground state is in some doubt; see the notes after the results.", "structure": {"origin_choice": 2, "cell": {"a": 5.84, "c": 8.467}, "sites": [["Mg", "8c", 0, 0, 0], ["V", "4b", 0, 0.25, 0.375], ["O", "16h", 0, 0.0018, 0.2454]], "relaxed_in": "r²SCAN+U (U = 1 eV on V)", "starting_structure": "a calculated one from the Materials Project"}, "values": {"has_imaginary_modes": false, "highest_frequency_cm-1": 827, "optical_frequencies_at_gamma_cm-1": [198, 198, 205, 205, 211, 217, 217, 227, 272, 279, 311, 317, 317, 331, 337, 347, 370, 370, 391, 404, 404, 423, 425, 425, 436, 458, 458, 474, 498, 510, 537, 581, 581, 598, 598, 669, 683, 759, 778], "highest_longitudinal_frequency_at_gamma_cm-1": 823, "frequencies_at_zone_boundary_cm-1": {"q = (1/2, 0, 1/2)": [104, 138, 152, 155, 190, 211, 212, 238, 256, 283, 293, 297, 307, 321, 324, 325, 347, 352, 355, 367, 378, 390, 395, 404, 408, 413, 417, 432, 449, 465, 470, 480, 484, 533, 578, 592, 640, 640, 714, 731, 772, 813], "q = (0, 0, 1)": [154, 154, 156, 156, 195, 195, 254, 254, 262, 262, 279, 279, 311, 311, 323, 323, 336, 336, 376, 376, 385, 385, 418, 418, 419, 419, 448, 448, 456, 456, 457, 457, 481, 481, 557, 557, 620, 620, 732, 732, 812, 812], "q = (1/2, 1/2, 0)": [160, 160, 194, 194, 204, 204, 225, 225, 277, 277, 291, 291, 302, 302, 330, 330, 338, 338, 386, 386, 399, 399, 402, 402, 427, 427, 432, 432, 449, 449, 452, 452, 467, 467, 572, 572, 691, 691, 738, 738, 763, 763]}, "dispersion_cm-1": {"(ζ, 0, 0)": {"ζ = 0": [0, 0, 0, 198, 199, 205, 205, 211, 217, 227, 233, 272, 279, 311, 317, 317, 331, 337, 347, 370, 391, 404, 404, 423, 425, 425, 436, 458, 458, 474, 495, 498, 510, 537, 581, 581, 598, 669, 683, 759, 776, 778], "ζ = 1/2*": [82, 142, 165, 189, 201, 204, 231, 234, 236, 253, 267, 299, 308, 322, 341, 350, 351, 352, 352, 376, 376, 384, 389, 404, 414, 414, 428, 431, 434, 468, 477, 480, 485, 527, 578, 591, 624, 649, 730, 750, 757, 799], "ζ = 1": [154, 154, 156, 156, 195, 195, 254, 254, 262, 262, 279, 279, 311, 311, 323, 323, 336, 336, 376, 376, 385, 385, 418, 418, 419, 419, 448, 448, 456, 456, 457, 457, 481, 481, 557, 557, 620, 620, 732, 732, 812, 812]}, "(ζ, ζ, 0)": {"ζ = 0": [0, 0, 0, 198, 199, 205, 205, 211, 217, 227, 233, 272, 279, 311, 317, 317, 331, 337, 347, 370, 391, 404, 404, 423, 425, 425, 436, 458, 458, 474, 495, 498, 510, 537, 581, 581, 598, 669, 683, 759, 776, 778], "ζ = 1/4*": [100, 108, 149, 187, 196, 198, 219, 220, 231, 249, 257, 277, 314, 315, 327, 341, 352, 353, 358, 374, 375, 399, 413, 413, 418, 419, 426, 428, 469, 473, 477, 479, 480, 491, 559, 606, 660, 673, 692, 756, 758, 786], "ζ = 1/2": [160, 160, 194, 194, 204, 204, 225, 225, 277, 277, 291, 291, 302, 302, 330, 330, 338, 338, 386, 386, 399, 399, 402, 402, 427, 427, 432, 432, 449, 449, 452, 452, 467, 467, 572, 572, 691, 691, 738, 738, 763, 763]}, "(0, 0, ζ)": {"ζ = 0": [0, 0, 0, 198, 198, 205, 205, 211, 217, 217, 227, 272, 281, 311, 317, 317, 331, 337, 347, 370, 370, 404, 404, 423, 425, 425, 435, 458, 458, 474, 494, 498, 510, 537, 581, 581, 598, 598, 669, 759, 778, 823], "ζ = 1/2*": [96, 96, 170, 177, 177, 208, 208, 215, 230, 241, 241, 289, 292, 295, 327, 339, 339, 361, 367, 367, 383, 397, 397, 411, 411, 431, 440, 462, 464, 464, 465, 466, 479, 527, 566, 566, 613, 613, 698, 766, 772, 827], "ζ = 1": [154, 154, 156, 156, 195, 195, 254, 254, 262, 262, 279, 279, 311, 311, 323, 323, 336, 336, 376, 376, 385, 385, 418, 418, 419, 419, 448, 448, 456, 456, 457, 457, 481, 481, 557, 557, 620, 620, 732, 732, 812, 812]}}, "density_of_states": {"bin_width_cm-1": 50, "percent_of_modes": [0, 1, 3, 7, 10, 7, 12, 13, 14, 11, 2, 5, 3, 3, 3, 4, 1]}, "mean_frequency_cm-1": 401, "mean_frequency_by_element_cm-1": {"Mg": 340, "V": 332, "O": 449}, "debye_temperature_of_the_mean_frequency_K": 769, "widest_gap_cm-1": 17, "branch_groups": [{"branches": 34, "range_cm-1": [0, 538], "kinetic_energy_percent": {"O": 52, "Mg": 34, "V": 13}}, {"branches": 8, "range_cm-1": [555, 827], "kinetic_energy_percent": {"O": 78, "V": 18}}], "zero_point_energy_meV_per_atom": 74.6, "vibrational_free_energy_meV_per_atom": {"50 K": 75, "100 K": 74, "200 K": 69, "298 K": 57, "600 K": -15, "1000 K": -164}, "vibrational_entropy_J_per_K_mol_atoms": {"50 K": 0.3, "100 K": 2.2, "200 K": 8.5, "298 K": 14.9, "600 K": 29.5, "1000 K": 41.6}, "isochoric_heat_capacity_J_per_K_mol_atoms": {"50 K": 1.0, "100 K": 5.1, "200 K": 13.6, "298 K": 18.2, "600 K": 22.9, "1000 K": 24.2}, "isochoric_specific_heat_at_298_K_J_per_g_K": 0.779, "mean_on_site_force_constant_N_per_m": {"Mg": 184, "V": 458, "O": 218}, "rms_displacement_along_one_axis_at_298_K_Å": {"Mg": 0.071, "V": 0.061, "O": 0.072}, "rms_displacement_along_one_axis_at_0_K_Å": {"Mg": 0.049, "V": 0.038, "O": 0.053}, "rms_displacement_by_axis_at_298_K_Å": {"Mg": {"c": 0.07, "perpendicular to c": 0.072}, "V": {"c": 0.054, "perpendicular to c": 0.065}, "O": {"c": 0.069, "perpendicular to c": 0.074}}}, "ground_state": {"method": "r²SCAN+U", "program": "dft", "energy_above_hull_meV_per_atom": 43, "magnetic_order": "ferromagnetic", "kind_of_order_is_decided_in_this_method": false}, "notes_on_the_results": {"notes": ["The zone's boundary is listed only where a wave doubles the cell. The softest mode there has 43% of its kinetic energy on O, 37% on Mg and 19% on V, and moves the atoms mostly perpendicular to c.", "The forces are those of its calculated ferromagnetic order at 0 K.", "The remaining notes are on the crystal's structure and ground state.", "Another structure of this formula, one built by analogy in space group Imma, lies 29 meV per atom below the crystal.", "The magnetic order is undecided, since the lowest states are too close to rank with confidence.", "The gap depends on the order: in r²SCAN+U and on the same k-points, another state, with opposed spins and no net moment, has a gap that is 0.11 eV wider."]}, "run_times": {"this_property": ["r²SCAN+U single point, 35 runs (spin-polarised): from 9 s (14 atoms, 8×8×8 k-mesh) to 2.1 min (28 atoms, 256 k-points) on 16 vCPUs (AMD EPYC), summing to 50 min.", "PBEsol+U single point, 5 runs (14 atoms, spin-polarised): from 5 s (75 k-points, light settings) to 15 s (8×8×8 k-mesh) on 4 vCPUs (AMD EPYC), summing to 40 s.", "PBEsol+U search for the lowest filling of the orbitals, 2 runs (14 atoms, 16 k-points, spin-polarised, light settings): 3 to 30 s each on 4 vCPUs (AMD EPYC).", "PBEsol+U relaxation (14 atoms, 5×5×5 k-mesh, spin-polarised, 6 steps): 15 s on 4 vCPUs (AMD EPYC).", "PBEsol+U relaxation (14 atoms, 7×7×7 k-mesh, spin-polarised, 2 steps): 6 s on 16 vCPUs (AMD EPYC).", "PBEsol+U single point with band energies (14 atoms, 7×7×7 k-mesh, bands at 96 k-points, spin-polarised): 9 s on 16 vCPUs (AMD EPYC).", "PBEsol+U single point with band energies, 2 runs (14 atoms, 7×7×7 k-mesh, spin-polarised): 12 s (bands at 18 k-points) and 12 s (bands at 6 k-points) on 4 vCPUs (AMD EPYC).", "PBEsol+U DFPT permittivity and Born charges with their ground state (14 atoms, 7×7×7 k-mesh, spin-polarised): 2.7 min on 16 vCPUs (AMD EPYC).", "phonopy, phonon spectrum and thermal properties from given force constants (14 atoms): 15 s on 4 vCPUs (Intel Xeon).", "phonopy, phonon density of states from given force constants (14 atoms): 4 s on 4 vCPUs (AMD EPYC).", "phonopy, phonon dispersion from given force constants (14 atoms): 2 s on 4 vCPUs (AMD EPYC).", "Together these used 14 vCPU-hours."]}}